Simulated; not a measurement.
{"formula": "HoPO4", "space_group": "I4_1/amd", "property": "the electronic and static permittivities, Born charges and optical vibrations at Γ", "method": {"name": "the dielectric response, starting from the crystal as relaxed in r²SCAN", "program": "our DFT code", "run_in": "r²SCAN", "as_run": ["Our DFT code calculated the response to a field and the vibrations at Γ by perturbation theory in r²SCAN, for the relaxed crystal."], "by_quantity": ["birefringence: r²SCAN, of the electrons alone, at long wavelengths; in size", "refractive index: r²SCAN, of the electrons alone, at long wavelengths"], "in_general": "Perturbation theory gives the electronic permittivity and, except in most magnets, the Born charges. Where it can't take the ground state's functional, another stands in. Harmonic vibrations give the ions' part. Against measurements, r²SCAN's electronic permittivity was typically 5% off (HSE06's 2%), at worst 31% high or 66% low, and the top frequency 3%. Across 120 crystals, r²SCAN's static permittivity was typically 4% off below 20, and 21% above. Our DFT code gives the electrons' response and force constants. A repeat uses VASP. Our own scripts take slopes where runs give only forces or Berry phases, impose symmetry and sum rules, find the modes, and apply Gonze and Lee's formulas.", "caveats": ["Our PAW files hold the 4f electrons of Ho in the core, as those of a trivalent ion, so its 4f moments and levels are left out unless a method treats that shell by name."]}, "notes": ["Our DFT code calculated the response to a field and the vibrations at Γ by perturbation theory in r²SCAN, for the relaxed crystal."], "structure": {"origin_choice": 2, "cell": {"a": 6.862, "c": 5.993}, "sites": [["Ho", "4a", 0, 0.75, 0.125], ["P", "4b", 0, 0.25, 0.375], ["O", "16h", 0, 0.0746, 0.2146]], "relaxed_in": "r²SCAN", "starting_structure": "a measured one from the Crystallography Open Database"}, "values": {"electronic_permittivity": 3.12, "static_permittivity": 8.4, "refractive_index": 1.768, "birefringence": 0.097, "lowest_optical_vibration_at_Γ_in_cm⁻¹": 118, "highest_vibration_at_Γ_without_the_longitudinal_shift_in_cm⁻¹": 1062, "highest_vibration_at_Γ_with_the_longitudinal_shift_in_cm⁻¹": 1189}, "notes_on_the_results": {"notes": ["Electronic permittivity ε∞, with the ions held: 3.01 in the plane of a and b and 3.35 along c, with a mean of 3.12. Well below the gap and above the vibrations, the mean gives a refractive index of 1.768, and the birefringence is 0.097, with the higher index for a field along c.", "Born charges in e, as means over directions: Ho +3.93, P +3.73 (principal values +3.40, +3.40 and +4.39), O −1.91 (principal values −2.90, −1.80 and −1.05).", "Static permittivity, with the ions free and the cell held: 8.07 in the plane of a and b and 9.20 along c, with a mean of 8.45. Of the 5.32 that the ions add to the mean, 2.54 comes from the vibration at 201 cm⁻¹ (kinetic energy 49% O, 35% Ho and 17% P), 1.56 from that at 269 cm⁻¹ (54% O, 35% Ho and 10% P) and 0.52 from that at 991 cm⁻¹ (59% O and 41% P). The polar vibrations' mean frequency, weighted by what each adds and taken over inverse squares, is 247 cm⁻¹.", "Optical vibrations at Γ, without the longitudinal shift, run from 118 to 1062 cm⁻¹, and number 33. The lowest one's kinetic energy is 100% O, and the highest one's 60% O and 40% P. With the field that a long polar wave brings, the highest frequency in any direction is 1189 cm⁻¹, and that vibration's kinetic energy is 53% O and 47% P."]}, "run_times": {"this_calculation": ["Our DFT code, r²SCAN DFPT Γ-point phonons, permittivity and Born charges with their ground state (12 atoms, 4×4×4 k-mesh): 43 s on 16 vCPUs (AMD EPYC)."]}}